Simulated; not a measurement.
{"formula": "Cu4Zn8Sn", "space_group": "I4/mmm", "property": "relaxed structure and formation energy", "method": {"name": "r²SCAN", "program": "dft", "known_error": "On alloys and other crystals with few anions or none in our tests, it missed measured formation enthalpies by 0.05 eV per atom and volumes by 1.5% on average. Its competing phases and elements may have used any of our builds. Put on one zero, their energies agreed within 0.13 meV per atom in nine of ten, but about one magnetic run in fifty ended in another state."}, "notes": ["A learned potential took the relaxation's first steps, and DFT finished it. No distortion of lower symmetry was looked for, except any that an order of spins or orbitals brings, so the crystal may be unstable against one.", "The values with spin–orbit coupling rest on a further run, with no atom moved. All the others leave it out.", "The hull is built from a list of measured and predicted phases of these elements, in the same method. Most of those were relaxed by a learned potential and then loosely by DFT, which in a few left the potential's cell as it was.", "In our tests the cohesive energies of 22 transition metals missed by 0.4 eV per atom on average, and a compound carries its elements' errors in proportion.", "The states at the Fermi level are averaged over about 0.1 eV.", "A label such as Zn1 counts that element's sites, in the structure's order.", "The formation energy is relative to fcc Cu, hcp Zn and grey Sn.", "Our list of phases has no other structure of this formula, so none was compared.", "r²SCAN puts grey tin, the reference for Sn, about 0.1 eV per atom too far below white tin, the metal (against the real difference in Mehl et al., arXiv:2010.07168). So a metal's formation energy can be about 0.1 eV too high for each Sn atom, as our fit to measured intermetallics also finds, with a wide scatter. That changes its energy above the hull only where elemental Sn is a competing phase."], "values": {"formation_energy_eV_per_atom": -0.016, "energy_above_hull_meV_per_atom": 91, "cohesive_energy_eV_per_atom": 2.37, "band_gap_eV": 0.0, "states_at_fermi_level_per_eV_per_atom": 0.3, "unenhanced_sommerfeld_coefficient_mJ_per_K2_per_mol_of_atoms": 0.7, "density_g_per_cm3": 7.97, "volume_Å3_per_atom": 14.37, "magnetic_order": "none", "formation_energy_with_spin_orbit_eV_per_atom": -0.015, "band_gap_with_spin_orbit_eV": 0.0, "states_at_fermi_level_with_spin_orbit_per_eV_per_atom": 0.3, "dimensions_of_bonding": 3, "is_polar": false, "nearest_neighbours_Å": {"Cu–Zn": 2.5, "Zn–Sn": 2.98}, "neighbours": {"Cu": "8 Zn (4 at 2.50 and 4 at 2.63 Å), 2 Cu at 2.52 Å and 2 Sn at 3.29 Å [distorted icosahedron]", "Zn1": "4 Cu at 2.63 Å, 9 Zn (5 at 2.64 to 2.73 and 4 at 3.14 Å) and 1 Sn at 2.98 Å", "Zn2": "4 Cu at 2.50 Å, 6 Zn (2 at 2.71, 2 at 2.73 and 2 at 2.74 Å) and 2 Sn at 3.18 Å [distorted icosahedron]", "Sn": "12 Zn (4 at 2.98 and 8 at 3.18 Å) and 8 Cu at 3.29 Å"}, "lowest_mixture_of_other_formulas": [{"formula": "Cu17Zn35", "space_group": "P1", "share_of_atoms": 0.821, "formation_energy_eV_per_atom": -0.115, "structure_is_from": "the Materials Project"}, {"formula": "Cu5Zn8", "space_group": "I-43m", "share_of_atoms": 0.103, "formation_energy_eV_per_atom": -0.126, "structure_is_from": "the Materials Project"}, {"formula": "Sn", "share_of_atoms": 0.077}], "energy_above_that_mixture_meV_per_atom": 91}, "structure": {"cell": {"a": 8.601, "c": 5.05}, "sites": [["Cu", "8f", 0.25, 0.25, 0.25], ["Zn", "8i", 0.3467, 0, 0], ["Zn", "8j", 0.2747, 0.5, 0], ["Sn", "2a", 0, 0, 0]], "relaxed_in": "r²SCAN", "before_relaxation": {"source": "a calculated one from the Alexandria database", "space_group": "I4/mmm", "cell": {"a": 8.796, "c": 5.072}, "sites": [["Cu", "8f", 0.25, 0.25, 0.25], ["Zn", "8i", 0.3474, 0, 0], ["Zn", "8j", 0.2759, 0.5, 0], ["Sn", "2a", 0, 0, 0]]}}, "notes_on_the_results": {"notes": ["No lower state came from starting with parallel spins."]}, "run_times": {"relaxation_and_ground_state": ["The learned potential PET-MAD, first guess at the structure, which DFT may not use (13 atoms): 15 s on 4 vCPUs (AMD EPYC).", "r²SCAN single point, 5 runs (13 atoms): from 13 s (45 k-points, spin-polarised) to 37 s (500 k-points) on 4 vCPUs (Intel Xeon), summing to 1.9 min.", "r²SCAN relaxation, 2 runs (13 atoms): 10 s (256 k-points, 7 steps) and 29 s (500 k-points, 6 steps) on 16 vCPUs (Intel Xeon).", "r²SCAN single point with band energies (13 atoms, 256 k-points, bands at 140 k-points): 15 s on 16 vCPUs (Intel Xeon).", "r²SCAN single point with density of states (13 atoms, 6×6×6 k-mesh, 12×12×12 k-mesh for the density of states): 14 s on 16 vCPUs (Intel Xeon).", "r²SCAN+SOC single point with density of states (13 atoms, 6×6×6 k-mesh, 12×12×12 k-mesh for the density of states): 72 s on 16 vCPUs (Intel Xeon).", "Together these used 46 vCPU-minutes."]}}